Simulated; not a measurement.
{"formula": "PtAg2Au6", "space_group": "C2/m", "property": "Mössbauer parameters", "of": {"nucleus": "197Au"}, "method": {"name": "r²SCAN", "program": "dft", "known_error": "Those of linear gold(I) were 11 to 38% too small, and those of square-planar gold(III) up to 1.9 mm/s off, most of all where the measured one is near zero."}, "notes": ["Spin–orbit coupling is left out, which can move the gradients at and beside Pt and Au. In our tests it moved some heavy elements' by next to nothing, and Bi's in Bi₂Se₃ by over half."], "caution": "Some of these results are doubtful; see the notes after them.", "structure": {"cell": {"a": 8.663, "b": 4.898, "c": 7.497, "beta": 101.02}, "sites": [["Pt", "2a", 0, 0, 0], ["Ag", "4i", 0.2223, 0, 0.3338], ["Au", "4i", 0.1084, 0, 0.6686], ["Au", "4i", 0.333, 0, 0.9975], ["Au", "4i", 0.4442, 0, 0.6657]], "relaxed_in": "r²SCAN", "starting_structure": "a calculated one from the Alexandria database"}, "values": {"sites": {"Au1": {"isomer_shift_mm_per_s": null, "quadrupole_splitting_mm_per_s": 0.49, "Vzz_1e21_V_per_m2": 4.6, "asymmetry": 0.23, "Vzz_axis": "along b"}, "Au2": {"isomer_shift_mm_per_s": null, "quadrupole_splitting_mm_per_s": 0.92, "Vzz_1e21_V_per_m2": 8.18, "asymmetry": 0.58, "Vzz_axis": "at 25° to its shortest bond (to Au)"}, "Au3": {"isomer_shift_mm_per_s": null, "quadrupole_splitting_mm_per_s": -0.3, "Vzz_1e21_V_per_m2": -2.74, "asymmetry": 0.44, "Vzz_axis": "at 13° to its shortest bond (to Au)"}}}, "ground_state": {"method": "r²SCAN", "program": "dft", "energy_above_hull_meV_per_atom": 45, "magnetic_order": "none"}, "notes_on_the_results": {"notes": ["The parameters are for atoms at rest. Velocities are for the γ ray of 77.3 keV. The splitting has the sign of eQVzz, for the ground level's tabulated quadrupole moment Q of +547 mb (Stone, IAEA, INDC(NDS)-0833, 2021). A site's number counts its element's sites in the structure's order.", "At Au1 the isomer shift comes out as +0.16 mm/s.", "At Au1, a coarser mesh of k-points changes the quadrupole splitting by 0.03 mm/s.", "At Au2 the isomer shift comes out as −0.07 mm/s.", "At Au3 the isomer shift comes out as −0.02 mm/s.", "At Au3, a coarser mesh of k-points changes the quadrupole splitting by 0.02 mm/s.", "By Löwdin's projections in the DFT code, Au1's d orbitals hold 9.78 electrons, and dxy + dx²−y² − (dxz + dyz)/2 − dz² is −0.01, with z along the axis of Vzz; Au2's d orbitals hold 9.74 electrons, and dxy + dx²−y² − (dxz + dyz)/2 − dz² is −0.02, with z along the axis of Vzz; Au3's d orbitals hold 9.79 electrons, and dxy + dx²−y² − (dxz + dyz)/2 − dz² is +0.01, with z along the axis of Vzz. These counts move charge from anions to cations, so they compare only between sites with like neighbours, and to about 0.03 electron. A positive imbalance makes Vzz more positive, but uneven p orbitals, which aren't counted, often outweigh it.", "The isomer shift is against a source in Pt, from the density at the nucleus by a straight line that is fitted to the measured shifts of 12 sites. It misses those by nearly a fifth of their range, so the shift isn't given as a value."]}, "run_times": {"this_property": ["r²SCAN single point with electric field gradients (9 atoms, 2,601 k-points): 93 s on 16 vCPUs (Intel Xeon).", "r²SCAN single point with electric field gradients on a coarser k-mesh as a check (9 atoms, 1,183 k-points): 3.0 min on 4 vCPUs (Intel Xeon).", "r²SCAN single point (9 atoms, 600 k-points): 32 s on 16 vCPUs (Intel Xeon).", "Together these used 45 vCPU-minutes."]}}